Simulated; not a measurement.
{"formula": "C16H14N2S3", "space_group": "P-1", "property": "spin–orbit splittings at the band edges", "method": {"name": "r²SCAN with spin–orbit coupling", "program": "dft", "known_error": "In our tests on 11 semiconductors with no atom heavier than tellurium, r²SCAN's split-off energies were typically 5% under the measured ones (in Carrier and Wei, arXiv:cond-mat/0403409), while its gaps are usually too narrow, and its spin splittings have had only one test against measurement (Sakano et al., arXiv:1205.3005)."}, "notes": ["The bands, and so the gap, were made self-consistent with spin–orbit coupling, with no atom moved.", "The crystal has an inversion, which with time reversal keeps every level twofold, so no band's spins are split.", "Coordinates of k are in the reciprocal axes of the conventional cell.", "The remaining notes are on the crystal's structure and ground state.", "In a crystal of molecules, the gap in r²SCAN+rVV10 was typically 35 to 45% narrower than by G₀W₀ in our tests."], "values": {"r²SCAN_gap_without_the_coupling_eV": 3.52, "r²SCAN_gap_with_the_coupling_eV": 3.52, "valence_top_at": "near k = (0.38, 0.17, 0.37)", "conduction_bottom_at": "zone-boundary point k = (0.5, 0, 0)", "valence_spin_splitting_meV": 0, "valence_spin_splitting_coefficient_α_eV_Å": 0, "conduction_spin_splitting_meV": 0, "conduction_spin_splitting_coefficient_α_eV_Å": 0}, "structure": {"cell": {"a": 7.108, "b": 8.585, "c": 12.647, "alpha": 84.41, "beta": 79.93, "gamma": 75.59}, "sites": [["C", "2i", 0.0436, 0.1043, 0.096], ["C", "2i", 0.0432, 0.3318, 0.9309], ["C", "2i", 0.127, 0.6967, 0.0066], ["C", "2i", 0.104, 0.5126, 0.3396], ["C", "2i", 0.2223, 0.1258, 0.0412], ["C", "2i", 0.224, 0.2436, 0.9567], ["C", "2i", 0.2477, 0.7443, 0.3672], ["C", "2i", 0.2554, 0.0295, 0.4898], ["C", "2i", 0.2598, 0.8876, 0.5544], ["C", "2i", 0.254, 0.5908, 0.3186], ["C", "2i", 0.2701, 0.8937, 0.6634], ["C", "2i", 0.271, 0.1654, 0.5356], ["C", "2i", 0.2843, 0.0358, 0.7007], ["C", "2i", 0.3809, 0.3729, 0.2102], ["C", "2i", 0.3981, 0.4374, 0.7929], ["C", "2i", 0.4163, 0.5079, 0.2451], ["H", "2i", -0.0359, 0.5482, 0.3907], ["H", "2i", 0.041, 0.0122, 0.1612], ["H", "2i", 0.0319, 0.4234, 0.8658], ["H", "2i", 0.1102, 0.8333, 0.3595], ["H", "2i", 0.2686, 0.6245, 0.0234], ["H", "2i", 0.245, 0.036, 0.4051], ["H", "2i", 0.2697, 0.7891, 0.7187], ["H", "2i", 0.2731, 0.2753, 0.4853], ["H", "2i", 0.2945, 0.0404, 0.7851], ["H", "2i", 0.2841, 0.5351, 0.8303], ["H", "2i", 0.3578, 0.0525, 0.065], ["H", "2i", 0.3462, 0.3913, 0.7284], ["H", "2i", 0.3724, 0.7942, 0.3304], ["H", "2i", 0.4792, 0.2893, 0.1549], ["N", "2i", 0.1311, 0.8076, 0.9249], ["N", "2i", 0.2873, 0.1714, 0.6387], ["S", "2i", 0.1562, 0.343, 0.2693], ["S", "2i", 0.2627, 0.7011, 0.5098], ["S", "2i", 0.4526, 0.2734, 0.8949]], "relaxed_in": "r²SCAN+rVV10", "starting_structure": "a measured one from the Crystallography Open Database"}, "ground_state": {"method": "r²SCAN+rVV10", "program": "dft", "energy_above_hull_meV_per_atom": 214, "magnetic_order": "none"}, "notes_on_the_results": {"notes": ["Without the coupling, neither edge is a threefold level that lies clear of the other bands, so no split-off energy is given.", "The remaining notes are on the crystal's structure and ground state.", "Its volume ends 6% smaller than in the measured structure from which it began. The calculation leaves out thermal and zero-point expansion."]}, "run_times": {"this_property": ["r²SCAN single point, 2 runs (70 atoms): 8 s (18 k-points) and 27 s (60 k-points) on 16 vCPUs (Intel Xeon).", "r²SCAN single point with band energies, 2 runs (70 atoms, 18 k-points): 24 s (bands at 23 k-points) and 38 s (bands at 66 k-points) on 16 vCPUs (Intel Xeon).", "r²SCAN+SOC single point with band energies (70 atoms, 18 k-points, with a search for the band edges over many further k-points): 52 s on 16 vCPUs (Intel Xeon).", "Together these used 40 vCPU-minutes."]}}